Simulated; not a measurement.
{"formula": "ScVO2(SeO3)2", "space_group": "P2_1/c", "property": "elastic stiffness", "method": {"name": "r²SCAN, from the stresses under strains of about 1% with the atoms relaxed, at 0 K", "program": "dft", "known_error": "In our tests of r²SCAN on semiconductors and insulators without moments, the bulk modulus was typically 6% from the measured one (167 crystals), and the shear modulus 4%, mostly too high (57)."}, "notes": ["The constants are the independent ones, in Voigt's notation, with x along a and y in the plane of a and b.", "The first three moduli are a polycrystal's, as Hill's means of Reuss's and Voigt's bounds, and they give the sound speeds and the Debye temperature. The hydrostatic bulk modulus is a single crystal's, in the limit of zero pressure. The minimum conductivity is Cahill's estimate of what vibrations alone would carry in the same solid fully disordered, at high temperature, and isn't the crystal's.", "An elastically stable crystal can still have unstable vibrations.", "The remaining notes are on the crystal's structure and ground state.", "In our tests on thirteen oxides of pentavalent V, the gap in r²SCAN was from 13% narrower than the measured one to 30% wider, and more often wider."], "values": {"bulk_modulus_GPa": 37.4, "shear_modulus_GPa": 29.7, "young_modulus_GPa": 70.5, "poisson_ratio": 0.19, "elastically_stable": true, "elastic_constants_GPa": {"C11": 69.6, "C12": 18.6, "C13": 16.0, "C22": 77.1, "C23": 23.5, "C33": 74.9, "C44": 26.0, "C55": 33.3, "C66": 38.7, "C15": 7.6, "C25": -6.4, "C35": -3.9, "C46": 3.3}, "density_g_per_cm3": 3.89, "hydrostatic_bulk_modulus_GPa": 37.3, "bulk_modulus_bounds_GPa": [37.3, 37.5], "shear_modulus_bounds_GPa": [28.9, 30.5], "universal_anisotropy_index": 0.28, "bulk_over_shear_modulus": 1.26, "young_moduli_along_x_y_z_GPa": [60.8, 65.5, 65.7], "linear_compressibilities_along_x_y_z_per_TPa": [10.2, 7.86, 8.71], "longitudinal_sound_speed_km_per_s": 4.45, "transverse_sound_speed_km_per_s": 2.76, "mean_sound_speed_km_per_s": 3.05, "debye_temperature_K": 380, "minimum_lattice_thermal_conductivity_W_per_m_K": 0.98}, "measured": ["Measured: density 3.647 g/cm³ (β, calculated from X-ray cell)."], "structure": {"cell": {"a": 9.005, "b": 5.138, "c": 15.037, "beta": 110.46}, "sites": [["Sc", "4e", 0.1927, 0.1954, 0.1105], ["V", "4e", 0.3715, 0.6472, 0.0162], ["Se", "4e", 0.06, 0.1942, 0.3697], ["Se", "4e", 0.3939, 0.7092, 0.8045], ["O", "4e", 0.0023, 0.5219, 0.5997], ["O", "4e", 0.1072, 0.5123, 0.1645], ["O", "4e", 0.1593, 0.0801, 0.4841], ["O", "4e", 0.2959, 0.7268, 0.8839], ["O", "4e", 0.3001, 0.6107, 0.5609], ["O", "4e", 0.3193, 0.0662, 0.2475], ["O", "4e", 0.4167, 0.0972, 0.6266], ["O", "4e", 0.4403, 0.2122, 0.4597]], "relaxed_in": "r²SCAN", "starting_structure": "a measured one from the Crystallography Open Database"}, "ground_state": {"method": "r²SCAN", "program": "dft", "energy_above_hull_meV_per_atom": 0, "magnetic_order": "none"}, "notes_on_the_results": {"notes": ["The remaining notes are on the crystal's structure and ground state.", "Another structure of this formula, a measured one (COD 4336279) in space group P2_1/c too but with its atoms arranged differently, lies 7 meV per atom above the crystal."]}, "run_times": {"this_property": ["r²SCAN relaxation in a fixed cell for the elastic constants, 9 runs (48 atoms, 36 k-points): from 37 s to 2.1 min (both of those: 7 steps) on 16 vCPUs, summing to 9.2 min."]}}